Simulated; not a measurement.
{"formula": "CaMg8Ir4", "space_group": "I4/mmm", "property": "Bader charges", "method": {"name": "r²SCAN, with Bader's analysis of the density", "program": "our DFT code", "known_error": "In our tests on over 100 crystals, our DFT code's and VASP's mean charges of an element differed by 0.01 e in the median, and by about 0.3 e at most, in perchlorates, where our DFT code's match a calculation with all the electrons."}, "notes": ["A Bader charge is not an oxidation state: in a salt it's usually smaller, and in an alloy it also counts how the atoms share the space.", "Our own script averages the atoms' charges, and gives any maximum of the density on a bond between two like atoms of a non-metal or metalloid to those atoms.", "Electrons between the atoms, as in an electride, count as an atom's unless the density has a maximum there.", "The values leave out spin–orbit coupling."], "values": {"mean_charges_e": {"Ca": 1.35, "Mg": 1.44, "Ir": -3.22}, "mean_basin_volumes_Å3": {"Ca": 14.6, "Mg": 7.3, "Ir": 41.1}}, "structure": {"cell": {"a": 9.134, "c": 5.7}, "sites": [["Ca", "2a", 0, 0, 0], ["Mg", "8i", 0.3271, 0, 0], ["Mg", "8j", 0.2737, 0.5, 0], ["Ir", "8f", 0.25, 0.25, 0.25]], "relaxed_in": "r²SCAN", "starting_structure": "a calculated one from the Alexandria database"}, "ground_state": {"method": "r²SCAN", "program": "our DFT code", "energy_above_hull_meV_per_atom": 36, "magnetic_order": "none"}, "run_times": {"this_property": ["Our DFT code, r²SCAN single point with Bader charges (13 atoms, 360 k-points): 25 s on 4 vCPUs (AMD EPYC)."]}}